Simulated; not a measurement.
{"title": "The resistivity that dilute Mo adds to Nb", "method": "Plane-wave PAW DFT in our DFT code, at 570 eV with a Fermi–Dirac smearing of 0.1 eV. In a small cell of 64 sites, r²SCAN relaxed each defect from one or more shaken starts with no symmetry, and the lowest end was searched for lower electronic and magnetic states in each functional but LAK, which is run without spin, and only where r²SCAN finds no moment. A moment that gains under 0.01 eV is dropped. That form, and up to two within 0.2 eV of it, were then relaxed with their symmetry held in a large cell of 216 sites at the crystal's own lattice, which chose between them. The resistivity is that of a lone defect in the infinite metal, to all orders in the large cell's self-consistent potential (on 4×4×4 k-points), and is averaged over its equivalent sites and orientations. One at.% is one defect for each 100 of the crystal's atoms. PBEsol, RPBE and LAK take the same structure, scaled to their own volume of the crystal. It's the cold, dilute limit, with no phonons, clusters or Kondo effect, and with no spin–orbit coupling unless that is named.", "our tests": "In our r²SCAN tests on about ten symmetric defects in six good metals, a denser mesh or a smearing of 0.04 eV changed the resistivity by at most 2%, and a cell of half the size by at most 4% (or 5% for one very weak scatterer). On 28 impurities' places, about twice as many fresh starts of the same kinds found nothing lower by more than about 0.01 eV, but other kinds of start often did. The functionals' spread is no bound on the error. Where H, B, C, N, O, F, P, S, Cl or Ar stands for a host atom, it was also searched from farther off that site. That found a lower form or pair at about one site in five, as their records say. Other guests had that search only in a few roomy hosts. About 600 of the searched sites also had a wider search in VASP, which led to a still lower form or pair at about 4% of them, so some of the rest probably have one too.", "lab check": "This method passed its lab check on elemental metals. The main method differed from the measured residual resistivities of 67 solutes and vacancies, in 12 elemental metals, by 30% on average, where our limit for passing is 35%. The 6 vacancies were off by a factor of 1.6 on average (5 too high), and the 12 solutes in cobalt by a factor of 1.6 on average (11 too low). The worst was a magnetic solute, too low by a factor of 4.9 in r²SCAN, but within a quarter in three other functionals. The main method differed from 6 less certain values, among them Ru's only two, by a factor of 2.3 on average. We found no measurement for Rh, Ir or a compound.", "host": {"formula": "Nb", "structure": "bcc", "space group": "Im-3m (229)", "a, b and c in r²SCAN, Å": [3.304, 3.304, 3.304]}, "defects": [{"defect": "Mo on the Nb site", "the added resistivity in the dilute limit, in µΩ·cm per at.%, as a mean over directions": {"r²SCAN": 0.466, "PBEsol": 0.434, "RPBE": 0.458, "LAK": 0.522}, "the methods' range, as % of their mean": 19, "that resistivity from the small cell, in r²SCAN": {"relaxed": 0.548, "with the host's atoms left on their sites": 0.219}, "the relaxed defect, in r²SCAN": {"nearest atoms' distances from it, Å (and those of their sites in the perfect crystal)": ["8 Nb at 2.81 (2.86)", "6 Nb at 3.31 (3.30)"], "largest move of a host atom, Å": 0.05, "swelling of the crystal at a fixed number of sites, Å³, from the stress": -2.9, "Bader charge, e": -0.75}, "search": {"starts": 1}}], "series": ["The resistivity of Mo in place of an atom in conductors for wiring", "The resistivity of foreign atoms on the Nb site of Nb"], "structures, in r²SCAN": {"crystal": {"primitive vectors, Å": [[-1.6522, 1.6522, 1.6522], [1.6522, -1.6522, 1.6522], [1.6522, 1.6522, -1.6522]], "atoms, Å": ["Nb 0 0 0"], "supercell, in primitive vectors": [[6, 0, 0], [0, 6, 0], [0, 0, 6]]}, "Mo on the Nb site": {"place in the crystal, Å": [0.0, 0.0, 0.0], "nearest atoms, from there": ["Mo 0 0 0", "Nb 1.624 1.624 -1.624", "Nb -1.624 -1.624 1.624", "Nb 1.624 -1.624 1.624", "Nb -1.624 1.624 -1.624", "Nb -1.624 1.624 1.624", "Nb 1.624 1.624 1.624", "Nb 1.624 -1.624 -1.624", "Nb -1.624 -1.624 -1.624", "Nb 3.314 0 0", "Nb -3.314 0 0", "Nb 0 3.314 0", "Nb 0 0 3.314", "Nb 0 -3.314 0", "Nb 0 0 -3.314", "Nb 0 -3.299 3.299", "Nb 0 3.299 -3.299", "Nb -3.299 0 3.299", "Nb 3.299 3.299 0", "Nb 3.299 0 3.299", "Nb -3.299 3.299 0", "Nb 0 3.299 3.299", "Nb 0 -3.299 -3.299", "Nb 3.299 0 -3.299", "Nb 3.299 -3.299 0", "Nb -3.299 0 -3.299", "Nb -3.299 -3.299 0"]}}, "run_times": ["r²SCAN relaxation of the perfect crystal in our DFT code (1 atoms): 4 s on 8 vCPUs (AMD EPYC).", "r²SCAN relaxations from several starts, without symmetry, in our DFT code (64 atoms): 1,621 s on 16 vCPUs (AMD EPYC 9755).", "r²SCAN search for lower electronic states in our DFT code (64 atoms): 555 s on 16 vCPUs (AMD EPYC).", "PBEsol stresses of the perfect crystal, for its volume, in our DFT code (1 atoms): 7 s on 8 vCPUs (AMD EPYC).", "PBEsol search for lower electronic states in our DFT code (64 atoms): 754 s on 16 vCPUs (Intel Xeon 6975P-C).", "RPBE stresses of the perfect crystal, for its volume, in our DFT code (1 atoms): 7 s on 8 vCPUs (AMD EPYC).", "RPBE search for lower electronic states in our DFT code (64 atoms): 243 s on 16 vCPUs (Intel Xeon 6975P-C).", "r²SCAN relaxation in our DFT code (216 atoms): 363 s on 16 vCPUs (AMD EPYC 9755).", "r²SCAN residual resistivity in our DFT code, 3 runs (64 to 216 atoms): 63 to 632 s each on 16 vCPUs (AMD EPYC 9755, Intel Xeon, Intel Xeon 6975P-C).", "PBEsol residual resistivity in our DFT code (216 atoms): 1,011 s on 16 vCPUs (Intel Xeon).", "RPBE residual resistivity in our DFT code (216 atoms): 977 s on 16 vCPUs (AMD EPYC 9755).", "LAK stresses of the perfect crystal, for its volume, in our DFT code (1 atoms): 10 s on 8 vCPUs (AMD EPYC).", "LAK residual resistivity in our DFT code (216 atoms): 731 s on 16 vCPUs (Intel Xeon).", "r²SCAN single point on the perfect supercell in our DFT code, 2 runs (64 to 216 atoms): 40 to 60 s each on 16 vCPUs (AMD EPYC, Intel Xeon).", "PBEsol single point on the perfect supercell in our DFT code (216 atoms): 57 s on 16 vCPUs (AMD EPYC).", "RPBE single point on the perfect supercell in our DFT code (216 atoms): 57 s on 16 vCPUs (AMD EPYC).", "r²SCAN stresses of the perfect crystal, for its volume, in our DFT code (1 atoms): 8 s on 8 vCPUs (AMD EPYC)."]}